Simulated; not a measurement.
{"formula": "Sr4Fe2WMoO12", "space_group": "P-1", "property": "Bader charges", "method": {"name": "r²SCAN+U (U = 2.5 eV on Fe, 3 eV on W and 2.7 eV on Mo), with Bader's analysis of the density", "program": "our DFT code", "known_error": "In our tests on over 100 crystals, our DFT code's and VASP's mean charges of an element differed by 0.01 e in the median, and by about 0.3 e at most, in perchlorates, where our DFT code's match a calculation with all the electrons."}, "notes": ["A Bader charge is not an oxidation state: in a salt it's usually smaller, and in an alloy it also counts how the atoms share the space.", "Our own script averages the atoms' charges, and gives any maximum of the density on a bond between two like atoms of a non-metal or metalloid to those atoms.", "The values leave out spin–orbit coupling.", "The remaining notes are on the crystal's structure and ground state.", "The gap in r²SCAN+U may be too narrow, but a U on Mo or W can also open a gap in a crystal that is really a metal.", "r²SCAN+U can choose the wrong magnetic order, or give one to a crystal that really has none."], "values": {"mean_charges_e": {"Sr": 1.63, "Fe": 1.9, "W": 3.16, "Mo": 2.39, "O": -1.32}, "mean_basin_volumes_Å3": {"Sr": 15.7, "Fe": 7.5, "W": 8.4, "Mo": 9.8, "O": 12.7}}, "structure": {"cell": {"a": 5.577, "b": 5.627, "c": 9.659, "alpha": 89.69, "beta": 73.44, "gamma": 60.22}, "sites": [["Sr", "2i", 0.2462, 0.3732, 0.1329], ["Sr", "2i", 0.2526, 0.8708, 0.6183], ["Fe", "2i", 0.494, 0.7553, 0.2572], ["W", "1a", 0, 0, 0], ["Mo", "1g", 0, 0.5, 0.5], ["O", "2i", 0.2436, 0.326, 0.628], ["O", "2i", 0.2444, 0.8263, 0.119], ["O", "2i", 0.2129, 0.655, 0.8678], ["O", "2i", 0.22, 0.1288, 0.361], ["O", "2i", 0.2678, 0.1097, 0.8936], ["O", "2i", 0.2885, 0.5931, 0.3829]], "relaxed_in": "r²SCAN+U (U = 2.5 eV on Fe, 3 eV on W and 2.7 eV on Mo)", "starting_structure": "a calculated one from the Materials Project"}, "ground_state": {"method": "r²SCAN+U", "program": "our DFT code", "energy_above_hull_meV_per_atom": 1, "magnetic_order": "antiferromagnetic"}, "run_times": {"this_property": ["Our DFT code, r²SCAN+U single point with Bader charges (40 atoms, 84 k-points, spin-polarised): 3.0 min on 16 vCPUs (AMD EPYC)."]}}